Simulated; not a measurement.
{"formula": "MgNiO3", "space_group": "Pnma", "property": "phonon spectrum", "method": {"name": "harmonic phonons by finite displacements in r²SCAN+U", "program": "Our DFT code for the forces and phonopy 4.13 for the interpolation, with our own scripts for the force constants and sums", "known_error": "In our tests of r²SCAN, 11 of 136 crystals with a measured structure had an imaginary mode, and in 7 crystals whose lowest mode was at 20i to 73i cm⁻¹, VASP's lay within 9 cm⁻¹ of it."}, "notes": ["The force constants are from frozen waves at 8 distinct wavevectors, on a superlattice that is at least 9 Å across.", "The LO–TO splitting is from Born charges and ε∞ found by perturbation theory in our DFT code with r²SCAN+U.", "The optical frequencies at Γ are without the shift of the longitudinal modes.", "The zone's boundary is listed only where a wave doubles the cell.", "The dispersion's lines are in the reciprocal axes of the conventional cell, and run from Γ up to the wave that doubles the primitive cell. A point with * is interpolated, which is least sure for the lowest branches, and can make a real mode imaginary. At ζ = 0 the longitudinal modes have their shift for that direction. On a superlattice under 10 Å across, a low mode with * can be off by half or more, as one was in our test of HfVGe.", "A negative frequency is an imaginary one.", "Wavevectors q are in the reciprocal axes of the conventional cell.", "The remaining notes are on the crystal's structure and ground state.", "In a compound of low-spin Fe, Co or Ni without moments, the gap in r²SCAN+U can be too wide as well as too narrow."], "caution": "Some of these results are doubtful; see the notes after them.", "structure": {"cell": {"a": 5.105, "b": 7.073, "c": 4.861}, "sites": [["Mg", "4c", 0.0731, 0.25, 0.4749], ["Ni", "4a", 0, 0, 0], ["O", "4c", 0.4451, 0.25, 0.6305], ["O", "8d", 0.1981, 0.5681, 0.6912]], "relaxed_in": "r²SCAN+U (U = 2.4 eV on Ni)", "starting_structure": "a guess, made by putting other elements into a known structure and scaling its cell"}, "values": {"has_imaginary_modes": true, "most_imaginary_frequency_cm-1": -45, "most_imaginary_at": "Γ", "highest_frequency_cm-1": 696, "optical_frequencies_at_gamma_cm-1": [-45, 89, 160, 190, 219, 223, 224, 227, 233, 239, 247, 250, 261, 281, 286, 287, 296, 311, 318, 323, 339, 341, 342, 348, 372, 382, 389, 390, 417, 444, 444, 453, 461, 516, 519, 523, 529, 546, 546, 553, 557, 560, 564, 567, 572, 579, 582, 605, 607, 609, 616, 619, 625, 643, 645, 666, 676], "highest_longitudinal_frequency_at_gamma_cm-1": 696, "frequencies_at_zone_boundary_cm-1": {"q = (1/2, 0, 0)": [34, 34, 124, 124, 154, 154, 186, 186, 218, 218, 250, 250, 254, 254, 269, 269, 270, 270, 286, 286, 295, 295, 319, 319, 350, 350, 362, 362, 373, 373, 399, 399, 434, 434, 492, 492, 494, 494, 534, 534, 544, 544, 550, 550, 566, 566, 568, 568, 590, 590, 592, 592, 622, 622, 645, 645, 659, 659, 687, 687], "q = (0, 0, 1/2)": [47, 47, 120, 120, 161, 161, 207, 207, 214, 214, 225, 225, 244, 244, 266, 266, 275, 275, 295, 295, 308, 308, 331, 331, 345, 345, 348, 348, 376, 376, 395, 395, 429, 429, 484, 484, 497, 497, 515, 515, 540, 540, 563, 563, 563, 563, 575, 575, 577, 577, 615, 615, 617, 617, 641, 641, 668, 668, 688, 688], "q = (1/2, 0, 1/2)": [81, 81, 96, 96, 181, 181, 202, 202, 217, 217, 245, 245, 247, 247, 251, 251, 270, 270, 277, 277, 298, 298, 300, 300, 330, 330, 366, 366, 401, 401, 421, 421, 446, 446, 464, 464, 489, 489, 524, 524, 531, 531, 564, 564, 571, 571, 580, 580, 586, 586, 606, 606, 609, 609, 643, 643, 645, 645, 660, 660], "q = (0, 1/2, 0)": [89, 89, 101, 101, 155, 155, 180, 180, 205, 205, 219, 219, 244, 244, 286, 286, 287, 287, 298, 298, 305, 305, 305, 305, 334, 334, 363, 363, 404, 404, 421, 421, 428, 428, 478, 478, 481, 481, 541, 541, 553, 553, 554, 554, 566, 566, 587, 587, 594, 594, 599, 599, 616, 616, 629, 629, 636, 636, 676, 676], "q = (1/2, 1/2, 0)": [124, 124, 124, 124, 180, 180, 180, 180, 205, 205, 205, 205, 251, 251, 251, 251, 297, 297, 297, 297, 318, 318, 318, 318, 344, 344, 344, 344, 387, 387, 387, 387, 461, 461, 461, 461, 513, 513, 513, 513, 563, 563, 563, 563, 566, 566, 566, 566, 591, 591, 591, 591, 635, 635, 635, 635, 676, 676, 676, 676], "q = (0, 1/2, 1/2)": [137, 137, 161, 161, 168, 168, 172, 172, 203, 203, 224, 224, 231, 231, 250, 250, 283, 283, 299, 299, 312, 312, 320, 320, 347, 347, 365, 365, 370, 370, 380, 380, 449, 449, 466, 466, 494, 494, 533, 533, 550, 550, 556, 556, 568, 568, 587, 587, 591, 591, 594, 594, 628, 628, 638, 638, 678, 678, 680, 680], "q = (1/2, 1/2, 1/2)": [152, 152, 152, 152, 178, 178, 178, 178, 206, 206, 206, 206, 235, 235, 235, 235, 273, 273, 273, 273, 314, 314, 314, 314, 362, 362, 362, 362, 398, 398, 398, 398, 464, 464, 464, 464, 486, 486, 486, 486, 564, 564, 564, 564, 581, 581, 581, 581, 596, 596, 596, 596, 622, 622, 622, 622, 660, 660, 660, 660]}, "dispersion_cm-1": {"(ζ, 0, 0)": {"ζ = 0": [-45, 0, 0, 0, 89, 160, 190, 219, 223, 224, 227, 233, 239, 247, 250, 261, 281, 287, 291, 296, 313, 318, 323, 339, 341, 344, 348, 372, 382, 389, 390, 424, 444, 444, 453, 465, 516, 519, 523, 529, 546, 546, 553, 557, 564, 567, 572, 579, 582, 590, 605, 607, 609, 618, 619, 625, 643, 666, 676, 696], "ζ = 1/4*": [-37, 68, 84, 85, 147, 163, 177, 199, 208, 225, 229, 232, 235, 243, 250, 266, 278, 291, 292, 310, 310, 318, 320, 323, 324, 345, 369, 373, 385, 387, 390, 414, 423, 443, 463, 470, 511, 514, 529, 533, 551, 551, 551, 554, 556, 565, 573, 575, 576, 588, 601, 609, 612, 619, 632, 637, 644, 669, 680, 694], "ζ = 1/2": [34, 34, 124, 124, 154, 154, 186, 186, 218, 218, 250, 250, 254, 254, 269, 269, 270, 270, 286, 286, 295, 295, 319, 319, 350, 350, 362, 362, 373, 373, 399, 399, 434, 434, 492, 492, 494, 494, 534, 534, 544, 544, 550, 550, 566, 566, 568, 568, 590, 590, 592, 592, 622, 622, 645, 645, 659, 659, 687, 687]}, "(0, ζ, 0)": {"ζ = 0": [-45, 0, 0, 0, 124, 160, 190, 219, 224, 227, 233, 239, 247, 250, 251, 261, 281, 286, 287, 310, 311, 318, 323, 339, 341, 342, 348, 372, 389, 390, 393, 417, 444, 444, 453, 461, 516, 519, 523, 529, 546, 546, 557, 559, 560, 567, 572, 579, 582, 600, 605, 607, 613, 616, 619, 625, 643, 645, 666, 676], "ζ = 1/4*": [49, 54, 58, 99, 125, 153, 184, 196, 204, 228, 233, 240, 242, 265, 267, 271, 275, 276, 278, 308, 311, 313, 323, 329, 338, 340, 344, 370, 397, 400, 408, 411, 434, 451, 455, 463, 503, 504, 528, 542, 548, 548, 557, 558, 564, 568, 572, 587, 588, 601, 602, 603, 614, 616, 622, 629, 637, 643, 671, 676], "ζ = 1/2": [89, 89, 101, 101, 155, 155, 180, 180, 205, 205, 219, 219, 244, 244, 286, 286, 287, 287, 298, 298, 305, 305, 305, 305, 334, 334, 363, 363, 404, 404, 421, 421, 428, 428, 478, 478, 481, 481, 541, 541, 553, 553, 554, 554, 566, 566, 587, 587, 594, 594, 599, 599, 616, 616, 629, 629, 636, 636, 676, 676]}, "(0, 0, ζ)": {"ζ = 0": [-45, 0, 0, 0, 89, 160, 190, 219, 223, 224, 227, 233, 243, 247, 250, 261, 286, 287, 295, 296, 311, 318, 323, 339, 342, 348, 356, 372, 382, 389, 390, 417, 444, 444, 453, 461, 516, 519, 523, 529, 546, 546, 553, 557, 560, 564, 567, 572, 579, 582, 605, 609, 616, 619, 619, 625, 645, 666, 676, 691], "ζ = 1/4*": [20, 54, 88, 95, 140, 147, 188, 206, 206, 210, 229, 236, 242, 248, 252, 262, 276, 288, 289, 305, 316, 321, 329, 336, 344, 346, 369, 370, 372, 380, 385, 399, 431, 441, 463, 468, 502, 512, 524, 537, 538, 544, 551, 558, 559, 564, 570, 573, 577, 594, 607, 610, 613, 615, 637, 642, 643, 672, 681, 690], "ζ = 1/2": [47, 47, 120, 120, 161, 161, 207, 207, 214, 214, 225, 225, 244, 244, 266, 266, 275, 275, 295, 295, 308, 308, 331, 331, 345, 345, 348, 348, 376, 376, 395, 395, 429, 429, 484, 484, 497, 497, 515, 515, 540, 540, 563, 563, 563, 563, 575, 575, 577, 577, 615, 615, 617, 617, 641, 641, 668, 668, 688, 688]}}, "density_of_states": {"bin_width_cm-1": 40, "percent_of_modes": [0, 1, 3, 4, 6, 8, 8, 9, 6, 7, 3, 5, 4, 7, 14, 8, 6, 1], "percent_imaginary": 0.1}, "mean_frequency_cm-1": null, "zero_point_energy_meV_per_atom": null, "vibrational_entropy_J_per_K_mol_atoms": null, "isochoric_heat_capacity_J_per_K_mol_atoms": null}, "ground_state": {"method": "r²SCAN+U", "program": "our DFT code", "energy_above_hull_meV_per_atom": 172, "magnetic_order": "none"}, "notes_on_the_results": {"notes": ["There are imaginary modes at 1 of the 8 wavevectors that were calculated. The lowest calculated mode is 45i cm⁻¹ at Γ. It has 63% of its kinetic energy on O and 27% on Mg. O moves furthest. So the crystal would distort at 0 K, unless zero-point motion prevents it. Heat can make such a structure stable, which harmonic phonons can't show.", "The sums over the modes don't count as values, since they need every mode to be real. With every imaginary mode, which is 0.1% of all, taken as a real one of the same size, the sums over the zone give a mean frequency of 405 cm⁻¹, a zero-point energy of 75.3 meV per atom, and at 298 K an entropy of 15.3 and a heat capacity of 18.0 J/(K·mol of atoms).", "The remaining notes are on the crystal's structure and ground state.", "Another structure of this formula, one built by analogy with a form of MgMnO₃, in space group R-3, lies 94 meV per atom below the crystal."]}, "run_times": {"this_property": ["Our DFT code, r²SCAN+U single point (20 atoms, 288 k-points): 37 s on 4 vCPUs (AMD EPYC).", "Our DFT code, r²SCAN+U single point, 80 runs: from 17 s (20 atoms, 288 k-points) to 1.7 min (40 atoms, 144 k-points) on 16 vCPUs (AMD EPYC), summing to 63 min.", "Our DFT code, r²SCAN+U DFPT permittivity and Born charges with their ground state (20 atoms, 216 k-points, 512-point k-mesh for the density and further k-points of its own for the field's response): 2.1 min on 16 vCPUs (AMD EPYC).", "phonopy, phonon spectrum and thermal properties from given force constants (20 atoms): 6 s on 4 vCPUs (AMD EPYC).", "phonopy, phonon density of states from given force constants (20 atoms): 3 s on 4 vCPUs (AMD EPYC).", "phonopy, phonon dispersion from given force constants (20 atoms): 2 s on 4 vCPUs (AMD EPYC).", "Together these used 17 vCPU-hours."]}}